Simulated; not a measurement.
{"formula": "Cu2MgTiSe4", "space_group": "I-42m", "property": "Pockels effect", "method": {"name": "r²SCAN perturbation theory for χ⁽²⁾, the Raman tensors, the Born charges and the vibrations at Γ, in a clamped cell at 0 K and at low optical frequency", "program": "The DFT code, with our own scripts for combining those by Veithen, Gonze and Ghosez's formula", "known_error": "In our tests on three crystals whose gaps in r²SCAN are under 1.5 eV, CdSe's r was 0.9 times the measured one, GaAs's 1.4 times, and CuCl's had the wrong sign."}, "notes": ["r is in Voigt's notation, with x, y and z along a, b and c. Symmetry gives the entries that aren't listed, and all change sign in the inverted crystal.", "Each largest value is over all polarisations of the light and directions of the field. The field's sense, which isn't given, is the one that makes r positive, and its parts' signs follow that.", "A field E changes the refractive index n by −n³rE/2.", "Copper's filled 3d levels lie too high in r²SCAN, which often makes the gap far too narrow, so the electrons' response may be several times too large.", "The remaining notes are on the crystal's structure and ground state.", "r²SCAN puts Cu's and Ag's filled d levels too high, so such a compound's gap is typically 0.6 to 1.1 eV too narrow, and can close."], "structure": {"cell": {"a": 5.737, "c": 11.089}, "sites": [["Cu", "4d", 0, 0.5, 0.25], ["Mg", "2a", 0, 0, 0], ["Ti", "2b", 0, 0, 0.5], ["Se", "8i", 0.2377, 0.2377, 0.3691]], "relaxed_in": "r²SCAN", "starting_structure": "a calculated one from the Alexandria database"}, "values": {"largest_r_pm_per_V": 5.57, "largest_n3r_pm_per_V": 166, "largest_n3r_over_the_permittivity_along_the_field_pm_per_V": 13.5, "of_the_largest_r": {"light_polarised": "at θ = 58° from z and φ = 45° from x", "field": "at θ = 49° from z and φ = 45° from x", "electrons_part_pm_per_V": 4.76, "ions_part_pm_per_V": 0.81, "clamped_permittivity_along_the_field": 12.7, "vibrations_that_give_most": [{"frequency_cm-1": 183, "part_pm_per_V": 0.31, "kinetic_energy": "54% on Se and 45% on Cu"}, {"frequency_cm-1": 327, "part_pm_per_V": 0.2, "kinetic_energy": "71% on Ti and 25% on Se"}, {"frequency_cm-1": 91, "part_pm_per_V": -0.18, "kinetic_energy": "68% on Se, 17% on Ti and 14% on Mg"}]}, "of_the_largest_n3r": {"light_polarised": "at θ = 48° from z and φ = 45° from x", "field": "at θ = 59° from z and φ = 45° from x", "refractive_index": 3.126, "r_pm_per_V": 5.42, "electrons_part_pm_per_V": 4.53, "ions_part_pm_per_V": 0.89, "vibrations_that_give_most": [{"frequency_cm-1": 183, "part_pm_per_V": 0.39, "kinetic_energy": "54% on Se and 45% on Cu"}, {"frequency_cm-1": 317, "part_pm_per_V": 0.2, "kinetic_energy": "71% on Ti and 25% on Se"}]}, "of_the_largest_n3r_over_the_permittivity": {"light_polarised": "at θ = 45° from z and φ = 45° from x", "field": "at θ = 68° from z and φ = 45° from x", "refractive_index": 3.143, "r_pm_per_V": 5.28, "electrons_part_pm_per_V": 4.36, "ions_part_pm_per_V": 0.92, "clamped_permittivity_along_the_field": 12.1, "vibrations_that_give_most": [{"frequency_cm-1": 183, "part_pm_per_V": 0.42, "kinetic_energy": "54% on Se and 45% on Cu"}, {"frequency_cm-1": 317, "part_pm_per_V": 0.22, "kinetic_energy": "71% on Ti and 25% on Se"}]}, "r_pm_per_V": {"r63": 5.09, "r41": 4.67}, "electrons_parts_pm_per_V": {"r63": 4.71, "r41": 3.75}, "ions_parts_pm_per_V": {"r63": 0.39, "r41": 0.92}, "refractive_indices_for_light_polarised": {"across c": 2.98, "along c": 3.339}}, "ground_state": {"method": "r²SCAN", "program": "dft", "energy_above_hull_meV_per_atom": 73, "magnetic_order": "none"}, "notes_on_the_results": {"notes": ["The electrons' response keeps r²SCAN's own gap, which is about 0.9 eV on its k-mesh, though a mesh can miss the band edges. The cell is clamped, as above its acoustic resonances, so the part that a piezoelectric strain adds is left out."]}, "run_times": {"this_property": ["r²SCAN DFPT Raman tensors and χ⁽²⁾ with their ground state (8 atoms, 4×4×4 k-mesh, 7×7×7 k-mesh for the density and further k-points of its own for the field's response): 1.7 min on 16 vCPUs (Intel Xeon).", "r²SCAN DFPT Γ-point phonons, permittivity and Born charges with their ground state (8 atoms, 147 k-points, further k-points of its own for the field's response): 54 s on 16 vCPUs (Intel Xeon).", "Together these used 42 vCPU-minutes."]}}